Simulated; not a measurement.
{"film": "amorphous InGaZnO₄", "defect": "one added H", "series": "Added H atoms in amorphous InGaZnO₄, from site to site", "method": "Plane-wave PAW DFT in our DFT code, at the one k-point (¼, ¼, ¼) and at the film's own fixed lattice. r²SCAN found the structures, with the middle of a smooth cutoff at 330 eV in the searches and then at 540 eV. HSE06, DD-PBE0 and HISS are single points at those structures, at 510 eV. DD-PBE0 has 1/ε∞ = 0.276 of exact exchange, by the film's calculated ε∞, and HISS is a double range-separated hybrid. An even number of electrons was relaxed without spin, and then tested for a lower magnetic state in r²SCAN, but in the hybrids only at saddles with a narrow gap. \"HSE06, relaxed\" is no single point, but has each structure converged again in HSE06. At each charge DFT relaxed starting structures about the site, and for a full shell that stayed there a learned potential proposed more. The lowest form at the site was taken, which needn't be the lowest in the cell. Where hops were searched, it then settled, step by step, into any lower minimum that it reaches with its electrons kept, either over less than 0.2 eV or, if that minimum is no hop away, by a way no higher than its lowest hop. Values are for the settled form unless they say otherwise. H was searched throughout one sphere, of radius 3.5 Å about an O, so its forms lie at different places. At +1 it's a hydroxyl. At −1 it was searched as H⁻ on metal, and separately as a hydroxyl beside two electrons that metals trap within 4.2 Å of the H, and a level takes the lower of those in each method unless it says otherwise. That second search mostly began by drawing two metals together as the O between them made way. It had no learned potential, hops or settling, so how fast its form arises is unknown, and charge 0 wasn't started from it. A hop moves an O or H by over 1.5 Å to another site, or changes what an H is bonded to. It keeps any trapped electrons at every minimum and saddle on its way, and in r²SCAN has a barrier back of at least 0.15 eV. Its barrier is r²SCAN's highest saddle over the start, with no zero-point energy or correction for images. Where it has several, those within 0.1 eV of that one were tested too, and some lower ones, as where its prefactor is large. Its rate adds the waiting time over any of them that lengthens the wait by a quarter or more in some method. An untested one may still be the slowest. A rate is along that one way, and counts no time in any minimum but the start. A hop's end may fall further. A single hop may be undone, so these aren't the activation energies of diffusion. Climbing-image nudged elastic bands (NEBs) ran towards the likeliest neighbouring minima. A saddle was sought at each hump, and any that converged was relaxed down both sides, until saddles, or NEBs with no hump, joined the two ends, or a few rounds had run. The lowest hops found are given, with each sort of end in turn. Rates are from harmonic transition-state theory with quantum modes and no thermal expansion, times Skodje and Truhlar's tunnelling factor for a parabolic barrier. A prefactor is one saddle's rate divided by exp(−barrier/kT), so it includes the zero-point energy, which the barrier leaves out. Every method's rate has r²SCAN's prefactor, in which any other mode within 15 cm⁻¹ of zero counts as 15. The modes are the whole cell's, at the lower cutoff. Structures and charges are r²SCAN's. In, Ga and Zn count as bonded to O within 2.65, 2.35 and 2.5 Å, and to H within 2.45, 2.2 and 2.25. A bond to O is broken or made if it passes that by 0.15 Å on both sides. Coordinates are in Å from the O, the vacant site, the H or the middle of two H.", "film's_making": "The film is modelled by 8 cubic, periodic and stoichiometric cells of 168 atoms, with no surface and no hydrogen of their own. A learned potential cooled each from a melt, at 10 K/ps from 1,900 to 700 K, at no pressure. r²SCAN relaxed the cells to zero pressure, though a cube keeps a shear stress of about 1 GPa, and aged them: it put a vacancy (neutral, and +2) or a proton at each O, or a hydride beside each metal atom, relaxed, undid that and relaxed again, and kept any form that was over 0.04 eV lower with no O–O or metal–metal bond. A wider search can still find lower ones. A sputtered or ALD film isn't made so, and its structure may differ.", "known_errors": "At 34 sites r²SCAN's search was repeated with twice the effort and another seed. Of their 50 lowest barriers, 37 stayed within 0.05 eV. The rest moved by a median of 24%, and three several-fold, mostly as the defect began in another form. At the full cutoff and with opposite finite differences, 12 hops' r²SCAN prefactors moved by 0.08 of a decade (root mean square; 20%), but the harmonic approximation itself wasn't tested. Converged again in cells eight times as large, in r²SCAN at the lower cutoff, 61 barriers moved by 0.10 eV (root mean square; 12% of their mean), and most where the defect rearranges the film widely. Nine more had saddles whose filled level lay over r²SCAN's conduction edge or within 0.3 eV of it, and at least four of those ionised. Even with their electrons kept at the defect, the nine fell by 25% on average (17% in HSE06 at those structures), and two by over 75%. At the same structures, 31 r²SCAN barriers differed in VASP by 0.05 eV (root mean square; 6%). Against the RPA at the same structures, 36 barriers of defects with H were on average 12% lower in r²SCAN, and 7 to 8% in HSE06 and DD-PBE0, while HISS's scattered by 12%. For 24 of bare vacancies, the root mean square difference was 5% in HSE06 and DD-PBE0, 10% in r²SCAN and 14% in HISS. ", "lab_check": "We found no measurement of single hops in a film, or of H⁻'s, so only H⁺'s long-range diffusion was tested. For H⁺ in crystalline In₂O₃, HSE06's diffusivity at 450 °C was 6 times the measured one, within our bar of 30 times, but its activation energy was 44% (0.21 eV) too high, which misses our bar of 25%. In amorphous InGaZnO₄, HSE06's diffusivity (a geometric mean of eight cells) was off from four measured ones by a factor of 12 (from the logarithms' root mean square), within the bar of 30, being about 12 times too low at 100 °C and 19 times too high at 400. Its activation energy was 54% (0.44 eV) over the slope through those four, which misses the bar of 25%, and the other methods' were 46 to 68% over. The search was widened after the first comparison, in which HSE06 had a factor of 14 and 61%. The four are from one study, by way of a later paper's figure, of films rich in H whose ratio we took to be 1:1:1, and don't lie on one line: deuterium's slope up to 200 °C is 0.89 eV, and H's from 300 °C is 1.29. In crystalline ZnO, where we set no bar as measured slopes disagree, HSE06's diffusivity at 300 °C was about 85 times two measured ones, which traps may lower. Models of films' anneals and transistors' drift that were built on like calculations have missed their tests against measurements.", "cell": {"atoms": "In24 Ga24 Zn24 O96", "side_Å": 12.93, "film's_density_g/cm³": 5.84}, "site": "cell 1, site 94, an O that was chosen at random, apart from its cell's others", "charges": [{"charge": "+1", "start": {"hydrogen_is": "a hydroxyl", "hydrogen": [{"nearest_O_Å": 1.042, "next_O_Å": 1.43, "between_those_O_Å": 2.47, "nearest_O's_metals": "Ga at 1.84 Å (4 O), In at 2.12 Å (5 O)", "Bader_charge_e": 0.64}]}, "search": "16 relaxations at neighbouring places, 39 NEBs and 48 saddles, after pooling with another search in this cell", "hops": [{"hop": "the proton moves to another O", "saddles_on_the_way": 2, "H_moves_Å": [0.54], "film's_change": {"furthest_move": "Zn by 1.31 Å", "move_over_0.5_Å": "2 Zn, 3 O and 1 In", "bonds_broken": "2 Zn–O", "bonds_made": "2 In–O, 1 Ga–O and 3 Zn–O"}, "saddle": {"its_unstable_mode_moves_most": "Zn", "hydrogen": [{"nearest_O_Å": 1.015, "next_O_Å": 1.57, "between_those_O_Å": 2.58, "nearest_O's_metals": "Ga at 2.10 Å (5 O), In at 2.18 Å (5 O), In at 2.24 Å (6 O)", "Bader_charge_e": 0.63}], "moving_O's_metals": "Ga at 1.87 Å (5 O), In at 2.10 Å (5 O), In at 2.59 Å (6 O)", "atoms_within_3.5_Å_of_the_moving_O_xyz": "O 0.00 0.00 0.00; Ga -0.79 0.52 -1.61; In -0.99 -0.75 1.70; Zn 1.82 0.63 1.72; O 1.04 -1.07 2.11; In 1.91 -1.74 0.19; H -0.24 -2.05 -1.61; O 0.28 2.13 -1.70; O -0.77 -1.47 -2.25; O 2.88 0.13 0.13; O -2.60 0.48 -1.38; In 2.23 1.19 -1.64; O 2.01 -0.74 -2.36; O 0.59 -3.06 -0.74; O -2.97 -1.05 1.14", "imaginary_wavenumber_cm⁻¹": 59}, "end": {"hydrogen_is": "a hydroxyl", "hydrogen": [{"nearest_O_Å": 1.007, "next_O_Å": 1.61, "between_those_O_Å": 2.61, "nearest_O's_metals": "Ga at 2.16 Å (5 O), In at 2.17 Å (5 O), In at 2.21 Å (6 O)", "Bader_charge_e": 0.62}]}, "end_over_the_start_eV": {"r²SCAN": 0.2, "HSE06": 0.37, "DD-PBE0": 0.41, "HISS": 0.63, "HSE06, relaxed": 0.37}, "barrier_eV": {"r²SCAN": 0.37, "HSE06": 0.56, "DD-PBE0": 0.61, "HISS": 0.86, "HSE06, relaxed": 0.57}, "barrier's_range_across_methods": {"eV": 0.49, "percent_of_their_mean": 83}, "zero-point_change_eV": -0.07, "rates": {"100 °C": {"prefactor_THz": 43.0, "log10_of_the_rate_per_second": {"r²SCAN": 8.7, "HSE06": 6.0, "DD-PBE0": 5.4, "HISS": 2.1, "HSE06, relaxed": 6.0}, "range_in_decades": 6.6, "H's_rate_over_D's": 0.8}, "250 °C": {"prefactor_THz": 34.0, "log10_of_the_rate_per_second": {"r²SCAN": 10.0, "HSE06": 8.1, "DD-PBE0": 7.7, "HISS": 5.3, "HSE06, relaxed": 8.1}, "range_in_decades": 4.7, "H's_rate_over_D's": 0.9}, "400 °C": {"prefactor_THz": 32.0, "log10_of_the_rate_per_second": {"r²SCAN": 10.8, "HSE06": 9.3, "DD-PBE0": 9.0, "HISS": 7.1, "HSE06, relaxed": 9.3}, "range_in_decades": 3.7, "H's_rate_over_D's": 0.9}}}, {"hop": "the proton moves to another O", "saddles_on_the_way": 3, "H_moves_Å": [3.66], "film's_change": {"furthest_move": "O by 0.81 Å", "move_over_0.5_Å": "1 O", "bonds_made": "1 Zn–O"}, "saddle": {"its_unstable_mode_moves_most": "H", "hydrogen": [{"nearest_O_Å": 1.206, "next_O_Å": 1.26, "between_those_O_Å": 2.46, "nearest_O's_metals": "Ga at 1.84 Å (4 O), In at 2.10 Å (5 O), Zn at 2.47 Å (5 O)", "Bader_charge_e": 0.61}], "atoms_within_3.5_Å_of_the_moving_H_xyz": "H 0.00 0.00 0.00; O -0.62 0.86 -0.59; O 0.77 -0.82 0.56; Zn 1.03 -0.05 -2.20; Ga 1.56 0.11 1.96; Ga -2.43 0.55 -0.44; In 0.53 2.52 -0.02; Zn -0.19 -2.57 0.83; O 1.85 1.53 -1.28; O -2.38 -1.26 -0.42; O -0.03 0.39 3.03; O 1.82 1.91 1.59; Zn -1.36 -2.12 -1.87; O -0.35 -1.04 -3.03; O -2.65 1.29 1.33; In -2.01 -0.27 2.74; O 2.73 -1.12 -1.71; O -1.62 -2.24 2.12", "imaginary_wavenumber_cm⁻¹": 883}, "end": {"hydrogen_is": "a hydroxyl", "hydrogen": [{"nearest_O_Å": 0.99, "next_O_Å": 1.84, "between_those_O_Å": 2.82, "nearest_O's_metals": "Ga at 1.89 Å (5 O), Zn at 2.05 Å (4 O), In at 2.59 Å (6 O)", "Bader_charge_e": 0.61}]}, "end_over_the_start_eV": {"r²SCAN": 0.48, "HSE06": 0.6, "DD-PBE0": 0.63, "HISS": 0.78, "HSE06, relaxed": 0.6}, "barrier_eV": {"r²SCAN": 0.68, "HSE06": 0.78, "DD-PBE0": 0.81, "HISS": 0.96, "HSE06, relaxed": 0.78}, "barrier's_range_across_methods": {"eV": 0.28, "percent_of_their_mean": 35}, "zero-point_change_eV": -0.14, "other_saddles_that_slow_it": [{"over_r²SCAN's_highest_eV": {"r²SCAN": -0.07, "HSE06": -0.14, "DD-PBE0": -0.17, "HISS": -0.31}, "imaginary_wavenumber_cm⁻¹": 226, "zero-point_change_eV": 0.02, "prefactor_THz": {"100 °C": 2.7, "250 °C": 3.9, "400 °C": 4.9}}, {"over_r²SCAN's_highest_eV": {"r²SCAN": -0.25, "HSE06": -0.35, "DD-PBE0": -0.39, "HISS": -0.58}, "imaginary_wavenumber_cm⁻¹": 244, "zero-point_change_eV": 0.02, "prefactor_THz": {"100 °C": 3.2, "250 °C": 4.8, "400 °C": 6.2}}], "rates": {"100 °C": {"prefactor_THz": 690.0, "log10_of_the_rate_per_second": {"r²SCAN": 4.2, "HSE06": 3.6, "DD-PBE0": 3.5, "HISS": 1.9, "HSE06, relaxed": 3.7}, "range_in_decades": 2.3, "H's_rate_over_D's": 0.9}, "250 °C": {"prefactor_THz": 290.0, "log10_of_the_rate_per_second": {"r²SCAN": 6.7, "HSE06": 6.3, "DD-PBE0": 6.2, "HISS": 5.2, "HSE06, relaxed": 6.3}, "range_in_decades": 1.5, "H's_rate_over_D's": 0.9}, "400 °C": {"prefactor_THz": 190.0, "log10_of_the_rate_per_second": {"r²SCAN": 8.1, "HSE06": 7.8, "DD-PBE0": 7.7, "HISS": 7.0, "HSE06, relaxed": 7.8}, "range_in_decades": 1.1, "H's_rate_over_D's": 1.0}}, "notes": ["Its rates, and H's over D's (in r²SCAN), count the other saddles given too, while the barrier and the prefactor beside them are those of r²SCAN's highest alone. A height over it is from single points at both saddles, as the search left them, with spin tested only at a narrow gap. Relaxed HSE06 takes HSE06's."]}, {"hop": "the proton moves to another O", "saddles_on_the_way": 2, "H_moves_Å": [2.6], "film's_change": {"furthest_move": "Zn by 0.89 Å", "move_over_0.5_Å": "1 Zn and 1 O", "bonds_broken": "1 Zn–O", "bonds_made": "2 Zn–O"}, "saddle": {"its_unstable_mode_moves_most": "H", "hydrogen": [{"nearest_O_Å": 1.195, "next_O_Å": 1.25, "between_those_O_Å": 2.42, "nearest_O's_metals": "Zn at 1.96 Å (4 O), Zn at 1.98 Å (4 O), In at 2.19 Å (5 O)", "Bader_charge_e": 0.61}], "atoms_within_3.5_Å_of_the_moving_H_xyz": "H 0.00 0.00 0.00; O 0.25 -0.98 -0.63; O -0.18 0.83 0.92; Zn 1.85 -0.85 0.52; Ga -1.77 0.26 1.57; Zn -0.69 -2.44 0.28; O -1.63 -1.54 1.75; O 2.59 0.97 0.77; In 0.46 -0.58 -2.78; In 1.23 2.03 1.93; O 2.16 0.43 -2.15; O -1.59 2.93 -0.32; O 1.79 -1.41 2.54; O -0.78 1.07 -3.22", "imaginary_wavenumber_cm⁻¹": 815}, "end": {"hydrogen_is": "a hydroxyl", "hydrogen": [{"nearest_O_Å": 0.982, "next_O_Å": 1.89, "between_those_O_Å": 2.67, "nearest_O's_metals": "Zn at 2.01 Å (4 O), Zn at 2.11 Å (5 O), In at 2.23 Å (5 O)", "Bader_charge_e": 0.59}]}, "end_over_the_start_eV": {"r²SCAN": 0.54, "HSE06": 0.62, "DD-PBE0": 0.63, "HISS": 0.72, "HSE06, relaxed": 0.6}, "barrier_eV": {"r²SCAN": 0.7, "HSE06": 0.73, "DD-PBE0": 0.75, "HISS": 0.79, "HSE06, relaxed": 0.74}, "barrier's_range_across_methods": {"eV": 0.09, "percent_of_their_mean": 12}, "zero-point_change_eV": -0.11, "rates": {"100 °C": {"prefactor_THz": 340.0, "log10_of_the_rate_per_second": {"r²SCAN": 5.1, "HSE06": 4.6, "DD-PBE0": 4.4, "HISS": 3.8, "HSE06, relaxed": 4.6}, "range_in_decades": 1.2, "H's_rate_over_D's": 2.8}, "250 °C": {"prefactor_THz": 150.0, "log10_of_the_rate_per_second": {"r²SCAN": 7.4, "HSE06": 7.1, "DD-PBE0": 7.0, "HISS": 6.6, "HSE06, relaxed": 7.1}, "range_in_decades": 0.9, "H's_rate_over_D's": 2.1}, "400 °C": {"prefactor_THz": 100.0, "log10_of_the_rate_per_second": {"r²SCAN": 8.8, "HSE06": 8.5, "DD-PBE0": 8.4, "HISS": 8.1, "HSE06, relaxed": 8.5}, "range_in_decades": 0.7, "H's_rate_over_D's": 1.8}}}]}, {"charge": "−1", "start": {"hydrogen_is": "H on metal", "hydrogen": [{"nearest_O_Å": 2.574, "its_metals": "In at 1.89 Å (4 O), In at 1.98 Å (5 O)", "Bader_charge_e": -0.41}]}, "search": "40 relaxations at neighbouring places, 16 NEBs and 19 saddles, after pooling with another search in this cell", "ionising": "It can give electrons to the conduction band, as it becomes a hydroxyl. In r²SCAN the lowest such way found has its top 0.77 eV over the start. That is only an upper bound, and has no rate, since the band lies well over its true edge at this k-point.", "hops": [{"hop": "from H on metal to a hydroxyl", "saddles_on_the_way": 3, "at_the_highest": "a rearrangement on the way", "H_moves_Å": [2.41], "film's_change": {"furthest_move": "In by 1.32 Å", "move_over_0.5_Å": "3 In, 1 Ga, 2 Zn and 5 O", "bonds_broken": "5 In–O, 1 Ga–O and 3 Zn–O", "bonds_made": "7 In–O, 1 Ga–O and 3 Zn–O"}, "saddle": {"its_unstable_mode_moves_most": "In", "hydrogen": [{"nearest_O_Å": 2.609, "its_metals": "In at 1.70 Å (3 O)", "Bader_charge_e": -0.27}], "moving_O's_metals": "Ga at 1.86 Å (4 O), In at 2.17 Å (5 O), In at 2.61 Å (6 O)", "atoms_within_3.5_Å_of_the_moving_O_xyz": "O 0.00 0.00 0.00; Ga -0.20 1.85 -0.15; In -2.10 -0.39 -0.35; In -0.30 0.33 2.57; O -2.01 1.70 -0.18; In 1.01 -0.44 -2.45; O 0.38 2.25 1.66; H -0.26 -1.57 -2.35; O 1.53 -2.39 0.27; Ga -0.10 -2.89 0.81; O -2.29 -0.08 2.02; In 2.70 -0.92 1.10; O -1.80 -2.48 0.15; O 0.22 1.55 -2.75; O 2.77 0.06 -1.56; O 1.69 -0.07 2.86; O 1.05 3.09 -0.73; O -0.31 -2.16 2.59", "imaginary_wavenumber_cm⁻¹": 107}, "end": {"hydrogen_is": "a hydroxyl", "hydrogen": [{"nearest_O_Å": 0.997, "next_O_Å": 2.99, "between_those_O_Å": 2.74, "nearest_O's_metals": "Ga at 1.87 Å (4 O), Zn at 2.10 Å (4 O), In at 2.27 Å (6 O)", "Bader_charge_e": 0.53}], "trapped_electrons": {"of_the_highest_filled_level": "In with 3 O has 35% (and gains 1.04 e)"}}, "end_over_the_start_eV": {"r²SCAN": -0.2, "HSE06": -0.34, "DD-PBE0": -0.34, "HISS": -0.32, "HSE06, relaxed": -0.34}, "barrier_eV": {"r²SCAN": 0.38, "HSE06": 0.35, "DD-PBE0": 0.34, "HISS": 0.32, "HSE06, relaxed": 0.33}, "barrier's_range_across_methods": {"eV": 0.05, "percent_of_their_mean": 15}, "zero-point_change_eV": 0.01, "other_saddles_that_slow_it": [{"over_r²SCAN's_highest_eV": {"r²SCAN": -0.11, "HSE06": -0.21, "DD-PBE0": -0.21, "HISS": -0.23}, "imaginary_wavenumber_cm⁻¹": 512, "zero-point_change_eV": 0.01, "prefactor_THz": {"100 °C": 8.8, "250 °C": 8.7, "400 °C": 8.7}}], "rates": {"100 °C": {"prefactor_THz": 38.0, "log10_of_the_rate_per_second": {"r²SCAN": 8.4, "HSE06": 8.9, "DD-PBE0": 9.0, "HISS": 9.2, "HSE06, relaxed": 9.1}, "range_in_decades": 0.7, "H's_rate_over_D's": 1.0}, "250 °C": {"prefactor_THz": 46.0, "log10_of_the_rate_per_second": {"r²SCAN": 9.9, "HSE06": 10.3, "DD-PBE0": 10.4, "HISS": 10.5, "HSE06, relaxed": 10.4}, "range_in_decades": 0.6, "H's_rate_over_D's": 1.1}, "400 °C": {"prefactor_THz": 52.0, "log10_of_the_rate_per_second": {"r²SCAN": 10.6, "HSE06": 11.0, "DD-PBE0": 11.1, "HISS": 11.2, "HSE06, relaxed": 11.2}, "range_in_decades": 0.6, "H's_rate_over_D's": 1.1}}, "notes": ["At the end, in r²SCAN, the highest filled level lies over the conduction edge or within 0.3 eV of it, so in a larger cell the band may take its electrons.", "Its rates, and H's over D's (in r²SCAN), count the other saddle given too, while the barrier and the prefactor beside them are those of r²SCAN's highest alone. A height over it is from single points at both saddles, as the search left them, with spin tested only at a narrow gap. Relaxed HSE06 takes HSE06's."]}, {"hop": "H moves among the metals", "saddles_on_the_way": 1, "H_moves_Å": [2.68], "film's_change": {"furthest_move": "O by 1.52 Å", "move_over_0.5_Å": "4 O, 1 In and 1 Zn", "bonds_broken": "2 In–O and 1 Zn–O", "bonds_made": "3 In–O"}, "saddle": {"its_unstable_mode_moves_most": "H", "hydrogen": [{"nearest_O_Å": 2.627, "its_metals": "In at 1.79 Å (5 O)", "Bader_charge_e": -0.39}], "atoms_within_3.5_Å_of_the_moving_H_xyz": "H 0.00 0.00 0.00; In -0.86 1.04 1.18; In 2.12 1.27 -0.44; O 1.36 1.61 1.57; O 1.91 -0.37 -1.78; O -1.37 2.05 -0.92; O -0.69 -0.87 2.55; O -2.96 1.03 1.38; Ga 1.04 -1.34 3.05", "imaginary_wavenumber_cm⁻¹": 102}, "end": {"hydrogen_is": "H on metal", "hydrogen": [{"nearest_O_Å": 2.461, "its_metals": "In at 1.73 Å (4 O), Zn at 1.88 Å (4 O)", "Bader_charge_e": -0.34}]}, "end_over_the_start_eV": {"r²SCAN": 0.25, "HSE06": 0.09, "DD-PBE0": 0.05, "HISS": -0.13, "HSE06, relaxed": 0.09}, "barrier_eV": {"r²SCAN": 0.5, "HSE06": 0.44, "DD-PBE0": 0.44, "HISS": 0.47, "HSE06, relaxed": 0.45}, "barrier's_range_across_methods": {"eV": 0.06, "percent_of_their_mean": 12}, "zero-point_change_eV": -0.01, "rates": {"100 °C": {"prefactor_THz": 6.8, "log10_of_the_rate_per_second": {"r²SCAN": 6.1, "HSE06": 6.9, "DD-PBE0": 6.8, "HISS": 6.5, "HSE06, relaxed": 6.8}, "range_in_decades": 0.8, "H's_rate_over_D's": 1.0}, "250 °C": {"prefactor_THz": 6.9, "log10_of_the_rate_per_second": {"r²SCAN": 8.1, "HSE06": 8.6, "DD-PBE0": 8.6, "HISS": 8.4, "HSE06, relaxed": 8.5}, "range_in_decades": 0.5, "H's_rate_over_D's": 1.0}, "400 °C": {"prefactor_THz": 6.9, "log10_of_the_rate_per_second": {"r²SCAN": 9.1, "HSE06": 9.5, "DD-PBE0": 9.5, "HISS": 9.4, "HSE06, relaxed": 9.5}, "range_in_decades": 0.4, "H's_rate_over_D's": 1.0}}}]}], "note_on_the_runs": "A run of rough relaxations has up to four, with the time of all and the steps of the longest.", "run_times": ["rough r²SCAN relaxations of a search, in our DFT code, 15 runs (169 atoms): 14 to 38 s each on one H200.", "rough r²SCAN bands, with their saddles and descents, in our DFT code, 51 runs (169 atoms): 153 to 1,384 s each on 8 vCPUs (AMD EPYC).", "a rough r²SCAN saddle and its descents, in our DFT code, 3 runs (169 atoms): 480 to 799 s each on 4 vCPUs (AMD EPYC 9755, Intel Xeon).", "r²SCAN saddle search and single point, in our DFT code, 5 runs (169 atoms): 181 to 498 s each on 8 vCPUs (AMD EPYC, AMD EPYC 9755).", "single points in HSE06, DD-PBE0, HISS, with the search for lower states, in our DFT code, 4 runs (169 atoms): 39 to 43 s each on one H100.", "HSE06 saddle search and single point, in our DFT code, 2 runs (169 atoms): 30 to 35 s each on one H100.", "r²SCAN relaxation and single point, in our DFT code, 6 runs (169 atoms): 150 to 375 s each on 8 vCPUs (AMD EPYC, AMD EPYC 9755).", "HSE06 relaxation and single point, in our DFT code, 2 runs (169 atoms): 23 s each on one H100.", "the whole cell's rough r²SCAN force constants, by finite differences, in our DFT code, 5 runs (169 atoms): 165 to 189 s each on one H200.", "the whole cell's rough r²SCAN force constants, by finite differences, in our DFT code, 5 runs (169 atoms): 186 to 232 s each on one H100.", "single points in HSE06, DD-PBE0, HISS, with the search for lower states, in our DFT code, 6 runs (169 atoms): 38 to 64 s each on one H200.", "HSE06 saddle search and single point, in our DFT code, 3 runs (169 atoms): 30 to 31 s each on one H200.", "HSE06 relaxation and single point, in our DFT code, 3 runs (169 atoms): 21 to 23 s each on one H200.", "rough r²SCAN bands, with their saddles and descents, in our DFT code, 4 runs (169 atoms): 10 to 59 s each on one H200.", "single points in r²SCAN, HSE06, DD-PBE0, HISS, with the search for lower states, in our DFT code, 5 runs (169 atoms): 45 to 60 s each on one H100."]}